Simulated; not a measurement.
{"formula": "GaAl4P5", "space_group": "Imm2", "property": "point defect", "of": {"defect": "Al on Ga's site"}, "method": {"name": "r²SCAN supercell at one k-point, searched from several starting structures in PBEsol, corrected for its size, and set against HSE06's band edges", "program": "VASP 6.6.1, with our DFT code for the band edges and the permittivity, and pydefect 0.10.1 for the correction", "known_error": "This sort of defect wasn't checked systematically, but donors' levels deeper than 0.1 eV were 0.4 eV from measured ones on average, and anion vacancies' 0.6 eV; formation energies were 0.5 eV off for Schottky and Frenkel pairs, nearly all in halides, and a like calculation of neutral oxygen vacancies was 0.8 eV off."}, "notes": ["An electron that might trap itself beside it wasn't sought. Only the nearest neighbours are listed, so longer bonds may be left out.", "The remaining notes are on the crystal's structure and ground state.", "The gap in r²SCAN is typically 20 to 30% too narrow, by our tests."], "caution": "Some of these results are doubtful; see the notes after them.", "structure": {"cell": {"a": 3.873, "b": 19.354, "c": 5.471}, "sites": [["Ga", "2a", 0, 0, 0], ["Al", "4d", 0, 0.1998, 0.0002], ["Al", "4d", 0, 0.4002, 0], ["P", "2b", 0, 0.5, 0.7497], ["P", "4d", 0, 0.0999, 0.7497], ["P", "4d", 0, 0.3, 0.7502]], "relaxed_in": "r²SCAN", "starting_structure": "a guess, made by putting other elements into another crystal's structure, and relaxing or resizing it with learned potentials"}, "values": {"host_band_gap_eV": 2.27, "stable_charges": [0], "transition_levels": [], "formation_energy_with_fermi_level_at_valence_band_top_eV": {"0": -0.03}, "formation_energy_with_fermi_level_in_mid_gap_eV": -0.03, "growth_for_these_energies": {"favours_the_defect": "most", "chemical_potentials_from_elements_at_0_K_eV": {"Al": -1.49, "Ga": -1.05}, "in_equilibrium_with": ["solid AlP from the Materials Project"]}}, "ground_state": {"method": "r²SCAN", "program": "our DFT code", "energy_above_hull_meV_per_atom": 2, "magnetic_order": "none"}, "notes_on_the_results": {"notes": ["Charges from +2 to −2 were calculated, in a supercell of 50 atoms whose images lie 9.5 Å apart. There, at one mean-value k-point, away from Γ, VASP relaxed 13 defect structures with PBEsol, and then, with r²SCAN, the best at each charge that the defect held. A relaxation stops, often at its first step in the second functional, once it is predicted to gain under 4 meV more in the first or 8 meV in the second, and that gain is counted. One that runs out of steps may have up to 50 meV left. The size correction (after Kumagai and Oba) uses a static permittivity of 9.9.", "Aligned by the mean electrostatic potential, HSE06's valence-band top lies 0.31 eV below r²SCAN's, and its conduction-band bottom 0.05 eV above r²SCAN's, whose gap is 1.91 eV with the supercell's settings. Unless it is said below, a deep level stays put while those edges move, so its depth changes by that edge's shift.", "The defect is neutral at every Fermi level, with no level in the gap.", "At a charge of 0, it has 4 P at 2.36 Å, where Ga had 4 P at 2.37 Å.", "These energies put the crystal 2 meV per atom above its competing phases of other formulas, which is within the functional's error, so it is taken as level with them, which narrows the chemical potentials' range or fixes them.", "With the Fermi level at the valence-band top, the formation energy is 1.24 eV at a charge of +2. By these runs that charge is never stable, and in a larger cell the defect may not keep it.", "When neutral it costs about nothing, so it mixes freely with the host."]}, "run_times": {"this_property": ["Our DFT code, r²SCAN single point (10 atoms, 48 k-points): 7 s on 4 vCPUs (AMD EPYC).", "Our DFT code, HSE06 single point with band energies (10 atoms, 64 k-points, bands at 2 k-points): 63 s on 16 vCPUs (AMD EPYC).", "Our DFT code, r²SCAN single point with band energies (10 atoms, 144 k-points, bands at 4 k-points): 11 s on 4 vCPUs (AMD EPYC).", "Our DFT code, r²SCAN DFPT Γ-point phonons, permittivity and Born charges with their ground state (10 atoms, 80 k-points, further k-points of its own for the field's response): 35 s on 16 vCPUs (AMD EPYC).", "pydefect, finite-size charge corrections, 13 runs: 2 to 3 s each on 4 vCPUs (Intel Xeon), summing to 27 s.", "Its runs, timed or not, include those on the perfect crystal, and any on an element, but not those behind its hull of competing phases."]}}